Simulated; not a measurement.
{"series": "X• + HCl → X–Cl + H (X is the site's own atom), at the dangling bond that H102 leaves in a stack of HfO₂/SiO₂ on Si(001), and in stacks of the same bonding, by the channel's share of Ge", "what_changes": "the channel's share of Ge", "about": "These values are gathered from the members' own records, and the series may have further members that aren't given here. A pair of members is compared in the methods that have both. The methods disagree on it if two put it in opposite orders, each by more than any stated margin, and it's otherwise too close to tell if one is within that margin. Signs are counted likewise. A percentage is null where the mean size is within the margin. Agreement between methods doesn't show that they're right.", "quantities": [{"quantity": "the reaction energy between the separated reactants and products, in eV", "methods_and_checks": ["Plane-wave PAW DFT, with waves that fade out about a cutoff of 510 eV and end at 561, the one k-point (¼, ¼, ¼) and 0.01 eV of Gaussian smearing. A learned potential proposed each route, and r²SCAN and HSE06 each relaxed its ends and its elastic band, unless a member's note says otherwise. The other hybrids are single points on HSE06's path, and the other functionals on r²SCAN's. Each member has its own lowest route, so the partner atoms can differ, as well as what the series changes. A route has a start and an end. Each is this route's own local minimum, with the reactants or the products side by side, and their lowest form can lie well under it. A site alone was relaxed once from the clean stack's structure, with no search for lower forms. Against 10 measured activation energies of H₂'s reaction with dangling bonds and of the H's loss, with zero-point terms, HSE06 was 0.35 eV off on average (16% of their size). That missed our marks, but beat predicting no change between like cases. The others' mean misses were: HISS 0.36 eV (17%), r²SCAN 0.39 eV (18%). At the Si and Ge of a channel, its barriers counted from H₂ in the gas were on average 0.33 eV too low (21%), and its energies to free an H atom 0.48 eV too high (18%). Some of the measured barriers count from H₂ dissolved in the oxide, which could move that first error by 0.1 eV (6%) either way. Those are all in Si, SiGe, SiC or SiO₂, and no other material's, passivant's or step's energy was checked."], "members": [{"member": "0%: a dangling bond on Si, backed by two Si and one O, with Si", "note": "In HSE06 and r²SCAN the H that is given off ends bonded to Hf140, and not as a free atom. The two paths differ in whether Hf239–O286 changes, so some of the functionals' spread may come from that.", "HSE06": 0.74, "HISS": 0.61, "LC-ωPBE": 0.58, "r²SCAN": 0.61, "r²SCAN+rVV10": 0.38, "RPBE": 1.28}, {"member": "25%: a dangling bond on Si, backed by one Ge, one O and one Si, with Si₀.₇₅Ge₀.₂₅", "note": "In r²SCAN the molecule starts bonded to Hf140, 0.72 eV under the separated parts, so the barrier from the start includes freeing it from there. In r²SCAN the H that is given off ends bonded to Si84, and not as a free atom. In r²SCAN the program warned that an end may lie above its minimum, which would make the barrier from it too low. The hybrids' values are single points on r²SCAN's path. In r²SCAN another route's end, with the products placed otherwise, lies 0.81 eV under this one's, so the barrier from there is that much higher.", "HSE06": 0.79, "HISS": 0.65, "LC-ωPBE": 0.6, "r²SCAN": 0.65, "r²SCAN+rVV10": 0.42, "RPBE": 1.35}, {"member": "50%: a dangling bond on Si, backed by one Ge, one O and one Si, with Si₀.₅Ge₀.₅", "note": "In r²SCAN the H that is given off ends bonded to Si77, and not as a free atom. In r²SCAN the path passes a well of at least 0.33 eV, so it is more than one step, and only one of its tops was climbed. The hybrids' values are single points on r²SCAN's path.", "HSE06": 0.75, "HISS": 0.62, "LC-ωPBE": 0.57, "r²SCAN": 0.62, "r²SCAN+rVV10": 0.39, "RPBE": 1.31}], "agreement": {"margin": 0.05, "all methods": {"on_each_member's_sign": {"agree": 3, "disagree": 0}, "on_each_pair's_order": {"agree": 0, "disagree": 0, "too_close_to_tell": 3}}, "HISS against HSE06": {"on_each_member's_sign": {"agree": 3, "disagree": 0}, "on_each_pair's_order": {"agree": 0, "disagree": 0, "too_close_to_tell": 3}, "mean_difference": -0.133, "mean_absolute_difference_as_percent_of_the_mean_size": 17.5, "mean_absolute_difference_in_changes_between_members_as_percent_of_their_mean_size": null}, "LC-ωPBE against HSE06": {"on_each_member's_sign": {"agree": 3, "disagree": 0}, "on_each_pair's_order": {"agree": 0, "disagree": 0, "too_close_to_tell": 3}, "mean_difference": -0.177, "mean_absolute_difference_as_percent_of_the_mean_size": 23.2, "mean_absolute_difference_in_changes_between_members_as_percent_of_their_mean_size": null}, "r²SCAN against HSE06": {"on_each_member's_sign": {"agree": 3, "disagree": 0}, "on_each_pair's_order": {"agree": 0, "disagree": 0, "too_close_to_tell": 3}, "mean_difference": -0.133, "mean_absolute_difference_as_percent_of_the_mean_size": 17.5, "mean_absolute_difference_in_changes_between_members_as_percent_of_their_mean_size": null}, "r²SCAN+rVV10 against HSE06": {"on_each_member's_sign": {"agree": 3, "disagree": 0}, "on_each_pair's_order": {"agree": 0, "disagree": 0, "too_close_to_tell": 3}, "mean_difference": -0.363, "mean_absolute_difference_as_percent_of_the_mean_size": 47.8, "mean_absolute_difference_in_changes_between_members_as_percent_of_their_mean_size": null}, "RPBE against HSE06": {"on_each_member's_sign": {"agree": 3, "disagree": 0}, "on_each_pair's_order": {"agree": 0, "disagree": 0, "too_close_to_tell": 3}, "mean_difference": 0.553, "mean_absolute_difference_as_percent_of_the_mean_size": 72.8, "mean_absolute_difference_in_changes_between_members_as_percent_of_their_mean_size": null}}}]}